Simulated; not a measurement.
{"formula": "C11H14Cl2O", "space_group": "P2_1", "property": "relaxed structure and formation energy", "method": {"name": "r²SCAN+rVV10", "program": "dft", "known_error": "On molecular and organic crystals with hydrogen in our tests, none with a Hubbard U, it put 14 formation energies 0.1 eV per atom below their measured enthalpies, and made volumes 5% too small, on average. Its competing phases and elements may have used any of our builds. Put on one zero, their energies agreed within 0.13 meV per atom in nine of ten, but about one magnetic run in fifty ended in another state."}, "notes": ["The hull is built from a list of measured and predicted phases of these elements, in the same method. Most of those were relaxed by a learned potential and then loosely by DFT, which in a few left the potential's cell as it was.", "The formation energy leaves out zero-point energy, which matters with so much hydrogen.", "The cohesive energy is relative to free atoms, and not to free molecules.", "An organic compound can lie far above the hull and still keep, since its bonds change only over high barriers.", "The groups are judged by their atoms' distances, and leave out bonds to metals.", "A label such as C1 counts that element's sites, in the structure's order.", "The formation energy is relative to graphite, H₂ molecules, O₂ molecules and Cl₂ molecules.", "Our list of phases has no other structure of this formula, so none was compared.", "In a crystal of molecules, the gap in r²SCAN+rVV10 was typically 35 to 45% narrower than by G₀W₀ in our tests."], "values": {"formation_energy_eV_per_atom": -0.15, "energy_above_hull_meV_per_atom": 183, "cohesive_energy_eV_per_atom": 4.54, "band_gap_eV": 3.37, "gap_is_direct": false, "least_direct_gap_eV": 3.39, "density_g_per_cm3": 1.46, "volume_Å3_per_atom": 9.48, "magnetic_order": "none", "covalent_groups_of_non_metals_per_formula_unit": {"C11H14Cl2O": 1}, "dimensions_of_bonding": 0, "is_polar": true, "nearest_neighbours_Å": {"C–H": 1.08, "C–O": 1.23, "C–C": 1.35, "C–Cl": 1.77}, "neighbours": {"C1, C3 and C7": "2 H at 1.08 to 1.10 Å (106 to 115° apart) and 2 C at 1.49 to 1.53 Å (C–C–C 60 to 112°)", "C2": "1 H at 1.09 Å and 3 C (1 at 1.52 and 2 at 1.53 Å)", "C4": "2 C at 1.49 and 1.51 Å (61° apart) and 2 Cl at 1.77 Å", "C5": "4 C (2 at 1.51, 1 at 1.52 and 1 at 1.53 Å)", "C6": "1 O at 1.23 Å and 2 C at 1.47 and 1.51 Å", "C8": "1 H at 1.09 Å and 2 C at 1.35 and 1.49 Å (C–C–C 125°)", "C9": "3 C (1 at 1.35, 1 at 1.47 and 1 at 1.50 Å)", "C10 and C11": "3 H at 1.09 Å and 1 C at 1.50 to 1.51 Å", "H1, H2, H3, H4, H5, H6, H7, H8, H9, H10, H11, H12, H13 and H14": "1 C at 1.08 to 1.10 Å", "O": "1 C at 1.23 Å", "Cl1 and Cl2": "1 C at 1.77 Å"}, "lowest_mixture_of_other_formulas": [{"formula": "CH4", "space_group": "I-43m", "share_of_atoms": 0.446, "formation_energy_eV_per_atom": -0.258, "structure_is_from": "the Materials Project"}, {"formula": "C", "share_of_atoms": 0.304}, {"formula": "(H3O)Cl", "space_group": "R3m", "share_of_atoms": 0.179, "formation_energy_eV_per_atom": -0.969, "structure_is_from": "the Materials Project"}, {"formula": "HCl", "space_group": "Cmc2_1", "share_of_atoms": 0.071, "formation_energy_eV_per_atom": -0.632, "structure_is_from": "the Materials Project"}], "energy_above_that_mixture_meV_per_atom": 183}, "structure": {"cell": {"a": 6.456, "b": 8.306, "c": 10.145, "beta": 102.48}, "sites": [["C", "2a", -0.0158, 0, 0.0562], ["C", "2a", 0.0391, 0.4819, 0.7978], ["C", "2a", 0.1194, 0.3127, 0.7785], ["C", "2a", 0.1443, 0.078, 0.4417], ["C", "2a", 0.1639, 0.0253, 0.3028], ["C", "2a", 0.2203, 0.4648, 0.0444], ["C", "2a", 0.1908, 0.2015, 0.3458], ["C", "2a", 0.3123, 0.2749, 0.8832], ["C", "2a", 0.3653, 0.3469, 1.005], ["C", "2a", 0.3584, 0.9325, 0.2882], ["C", "2a", 0.4333, 0.8101, 0.8954], ["H", "2a", -0.0033, 0.2219, 0.7827], ["H", "2a", 0.0405, 0.1194, 0.0351], ["H", "2a", 0.0645, 0.2853, 0.3047], ["H", "2a", 0.102, 0.9132, 0.0359], ["H", "2a", 0.1625, 0.5655, 0.7822], ["H", "2a", 0.1554, 0.3003, 0.6786], ["H", "2a", 0.3343, 0.8027, 0.2938], ["H", "2a", 0.3487, 0.2531, 0.368], ["H", "2a", 0.3359, 0.7285, 0.9403], ["H", "2a", 0.3952, 0.9591, 0.1904], ["H", "2a", 0.4189, 0.1845, 0.8574], ["H", "2a", 0.3422, 0.9194, 0.8631], ["H", "2a", 0.4965, 0.9652, 0.3657], ["H", "2a", 0.5361, 0.2552, 0.1965], ["O", "2a", 0.2609, 0.5296, 0.1558], ["Cl", "2a", 0.1064, 0.5815, 0.5137], ["Cl", "2a", 0.3469, 0.0282, 0.5831]], "relaxed_in": "r²SCAN+rVV10", "before_relaxation": {"source": "a measured one from the Crystallography Open Database", "space_group": "P2_1", "cell": {"a": 6.572, "b": 8.48, "c": 10.802, "beta": 104.44}, "sites": [["C", "2a", 0.0031, 0, 0.0774], ["C", "2a", 0.026, 0.4806, 0.7873], ["C", "2a", 0.1106, 0.3166, 0.7736], ["C", "2a", 0.1528, 0.0765, 0.4415], ["C", "2a", 0.1744, 0.0181, 0.3144], ["C", "2a", 0.198, 0.4708, 0.0244], ["C", "2a", 0.2112, 0.19, 0.3526], ["C", "2a", 0.2977, 0.2821, 0.8815], ["C", "2a", 0.3414, 0.3517, 0.9947], ["C", "2a", 0.3618, 0.9168, 0.3127], ["C", "2a", 0.4642, 0.8133, 0.9007], ["H", "2a", 0.0018, 0.2391, 0.773], ["H", "2a", 0.0523, 0.1061, 0.0677], ["H", "2a", 0.1062, 0.2661, 0.3108], ["H", "2a", 0.1099, 0.9269, 0.0652], ["H", "2a", 0.1332, 0.5565, 0.7773], ["H", "2a", 0.1501, 0.3091, 0.6931], ["H", "2a", 0.3386, 0.8118, 0.3395], ["H", "2a", 0.3547, 0.2286, 0.3731], ["H", "2a", 0.3692, 0.7519, 0.9356], ["H", "2a", 0.3816, 0.9137, 0.2276], ["H", "2a", 0.3909, 0.2054, 0.8678], ["H", "2a", 0.3966, 0.9094, 0.8656], ["H", "2a", 0.4848, 0.9602, 0.3699], ["H", "2a", 0.4963, 0.2543, 0.1655], ["O", "2a", 0.2349, 0.5384, 0.1253], ["Cl", "2a", 0.0967, 0.591, 0.5269], ["Cl", "2a", 0.3402, 0.024, 0.5825]]}}, "measured": ["Measured at 294 K: a = 6.572 Å, b = 8.480 Å, c = 10.802 Å and β = 104.44° (Boualy et al., Acta Crystallographica E, 2011; COD 2230645). The relaxed volume is 8.9% smaller. In the measured cell, the relaxed fractional coordinates put the farthest atom 0.57 Å from its measured place. One C atom's nearest O in the measured crystal lies at 1.20 Å, and in the relaxed one those two lie 1.23 Å apart. Either the calculation or the measurement may be at fault, since published coordinates are often much less sure than the cell."], "notes_on_the_results": {"notes": ["DFT reaches this structure both by itself and after a learned potential has taken the relaxation's first steps. No distortion of lower symmetry was looked for, except any that an order of spins or orbitals brings, so the crystal may be unstable against one.", "Its volume ends 9% smaller and its cell's c ends 6% shorter than in the measured structure from which it began. The calculation leaves out thermal and zero-point expansion.", "The strongest bonds, judged by their lengths, form separate C₁₁H₁₄OCl₂ groups, and the shortest contact between those is H–H at 2.21 Å. Between atoms other than H it is O–Cl at 3.24 Å.", "No moments survive from a start with parallel spins.", "The band gap is indirect, from the zone-boundary point k = (0.5, 0, −0.5) to Γ. The least direct gap lies at a point near k = (0.34, 0, −0.33). Here k is in the reciprocal axes of the conventional cell."]}, "run_times": {"relaxation_and_ground_state": ["The learned potential PET-MAD, first guess at the structure, which DFT may not use (56 atoms): 35 s on 4 vCPUs (AMD EPYC).", "r²SCAN+rVV10 single point, 2 runs (56 atoms, spin-polarised): 15 s (16 k-points) and 21 s (24 k-points) on 16 vCPUs (AMD EPYC).", "r²SCAN+rVV10 relaxation, 4 runs (56 atoms): from 21 s (72 k-points, 2 steps) to 49 s (24 k-points, 13 steps) on 16 vCPUs (AMD EPYC), summing to 2.3 min.", "r²SCAN+rVV10 single point with band energies, 2 runs (56 atoms, 24 k-points): 22 s (bands at 54 k-points) and 24 s (bands at 37 k-points) on 16 vCPUs (AMD EPYC).", "Together these used 61 vCPU-minutes."]}}